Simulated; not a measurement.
{"title": "Sc dissolved in Re", "series": ["Guests in Re, on the host's site", "Sc in elemental metals, on the host's site"], "method": "Plane-wave PAW DFT in our DFT code, in a neutral periodic cell of the ideal crystal, of fixed size, at 0 K, with no zero-point energy or spin–orbit coupling. The learned potential PET-OMat-S 1.0 proposed starting structures, and gives none of the values. r²SCAN relaxed them with quicker settings: a 2×2×2 k-mesh, a smearing of 0.2 eV, coarser grids, larger cores for a host's late metals, and plane waves that fade out around 390 eV. r²SCAN's energies are single points at those structures, on a 6×6×5 mesh (interpolated from a coarser one) with that cutoff at 450 eV and a search for lower electronic and magnetic states, and are extrapolated from a smearing of 0.1 eV to none. PBEsol, RPBE and optB86b-vdW gave single points on the coarse mesh, with spin only where r²SCAN has moments and with those structures stretched to each one's own lattice, and take r²SCAN's correction for the mesh.", "definitions": "A solution energy is that of putting one guest atom in the crystal, and is positive where that costs energy. The guest comes from hexagonal close-packed Sc. A removed host atom joins the host. A relaxation volume is by how much the defect would swell the crystal at a fixed shape (which the bulk modulus also assumes), from the cell's pressure. The strain energy is roughly what that swelling would take off the solution energy, and hasn't been taken off. A route's highest saddle includes the making of any vacancy, and so is its activation energy in equilibrium, along its easiest direction. Routes and sites that aren't listed aren't compared, and may be lower.", "known_errors": "These solution energies haven't been checked against measurements. In metals, solutes' activation energies by vacancies were on average 6% off the measured ones, and their differences 74%. That misses our mark for the differences. In tests, a final mesh 1.6 times as dense moved 9 solution energies by 0.03 eV on average (0.9% of their size, and 0.06 eV at most). Cells of twice the size moved 15 solution energies by 0.05 eV on average (1.4% of their size, and 0.19 eV at most). VASP in our DFT code's place moved 9 solution energies by 0.01 eV on average (0.3% of their size, and 0.03 eV at most).", "host": {"name": "Re", "structure": "hexagonal close-packed", "space_group": "P6_3/mmc (194)", "r²SCAN lattice constants, Å": [2.759, 2.759, 4.46], "r²SCAN bulk modulus, GPa": 387, "supercell": "96 sites, at least 11.04 Å from their images"}, "sites": {"on the Re site": {"solution energy, eV": {"r²SCAN": 1.16, "PBEsol": 1.2, "RPBE": 1.19, "optB86b-vdW": 1.05}, "agreement": "r²SCAN, PBEsol, RPBE and optB86b-vdW put it from 1.05 to 1.20 eV, a spread of 13% of r²SCAN's value.", "in r²SCAN": {"guest's nearest atoms' distances, Å": {"Re": [2.8, 2.8, 2.81, 2.81, 2.82, 2.82, 2.83, 2.83, 2.83, 2.83, 2.83, 2.83]}, "guest's Bader charge, e": 1.49, "guest's Bader volume, Å³": 9.0, "guest's moment, μB": 0.0, "relaxation volume, Å³": 4.8, "those distances in the perfect crystal, Å": {"Re": [2.74, 2.74, 2.74, 2.74, 2.74, 2.74, 2.76, 2.76, 2.76, 2.76, 2.76, 2.76]}, "guest's distance from the site, Å": 0.03, "largest move of a host atom, Å": 0.1, "strain energy of the fixed cell, eV": 0.02, "atoms around the guest (x y z from it, Å)": "Re 1.41 -2.42 0.00; Re 2.80 0.00 0.00; Re -1.45 -2.41 0.00; Re 1.37 -0.78 2.33; Re 1.37 -0.79 -2.33; Re 1.36 2.47 0.00; Re -2.83 0.00 0.00; Re -1.42 -0.78 -2.32; Re -1.42 -0.78 2.32; Re -1.40 2.46 0.00; Re -0.03 1.63 2.32; Re -0.03 1.63 -2.32"}}}, "compared": {"each route's highest saddle over the guest on its lowest site, eV": {"by vacancies": {"r²SCAN": 4.36, "PBEsol": 4.68, "RPBE": 4.19, "optB86b-vdW": 4.51}}}, "run_times": ["r²SCAN relaxation of the perfect supercell, in our DFT code (96 atoms): 49 s on 16 vCPUs (AMD EPYC).", "r²SCAN single points at the full cutoff, on the fine mesh with a search for lower electronic states, and on the coarse mesh, in our DFT code (96 atoms): 520 s on 16 vCPUs (AMD EPYC).", "single points in PBEsol, RPBE, optB86b-vdW, in our DFT code (96 atoms): 114 s on 8 vCPUs (AMD EPYC).", "relaxations of a reference crystal or molecule in each functional, in our DFT code, 4 runs (2 atoms): 7 to 20 s each on 8 vCPUs (AMD EPYC).", "a search for single sites' forms with the learned potential PET-OMat-S 1.0, which only proposes structures (96 atoms): 52 s on 4 vCPUs (AMD EPYC).", "r²SCAN relaxations of one site, in our DFT code (96 atoms): 90 s on 8 vCPUs (AMD EPYC 9755).", "r²SCAN single points at the full cutoff, on the fine mesh with a search for lower electronic states, and on the coarse mesh, in our DFT code (96 atoms): 32 s on one H100.", "single points in PBEsol, RPBE, optB86b-vdW, in our DFT code (96 atoms): 16 s on one H100."]}